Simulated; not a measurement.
{"formula": "CdCrF5", "space_group": "C2/c", "property": "relaxed structure and formation energy", "method": {"name": "r²SCAN+U (U = 1 eV on Cr)", "program": "dft", "known_error": "On oxides and halides with a U in our tests, it missed measured formation enthalpies by 0.03 eV per atom and volumes by 1% on average. Its competing phases and elements may have used any of our builds. Put on one zero, their energies agreed within 0.13 meV per atom in nine of ten, but about one magnetic run in fifty ended in another state."}, "notes": ["A learned potential took the relaxation's first steps, and DFT finished it. No distortion of lower symmetry was looked for, except any that an order of spins or orbitals brings, so the crystal may be unstable against one.", "The hull is built from a list of measured and predicted phases of these elements, in the same method. Most of those were relaxed by a learned potential and then loosely by DFT, which in a few left the potential's cell as it was.", "The energies of the metals with a U, and of O₂, F₂ and Cl₂, each have a shift that is fitted to measured formation enthalpies.", "In our tests on fluorides of Cr and Co, the method favoured the metal's higher valence by about 0.2 eV per metal atom, which bears on the energy above the hull.", "A label such as F1 counts that element's sites, in the structure's order.", "The formation energy is relative to hcp Cd, Cr's fitted energy and F₂'s fitted energy.", "Our list of phases has no other structure of this formula, so none was compared.", "In our tests on five chlorides and bromides, the gap in r²SCAN with a U was up to 1.5 eV too narrow. We have tested no fluoride, whose gap may be several eV too narrow.", "r²SCAN+U can choose the wrong magnetic order, or give one to a crystal that really has none."], "caution": "Some of these results are doubtful; see the notes after them.", "structure": {"cell": {"a": 8.871, "b": 6.428, "c": 7.499, "beta": 115.03}, "sites": [["Cd", "4e", 0, 0.4574, 0.25], ["Cr", "4a", 0, 0, 0], ["F", "4e", 0, 0.0744, 0.25], ["F", "8f", 0.019, 0.2942, 0.9758], ["F", "8f", 0.2325, 0.0312, 0.6223]], "relaxed_in": "r²SCAN+U (U = 1 eV on Cr)", "before_relaxation": {"source": "a guess, made by putting other elements into another crystal's structure, and relaxing or resizing it with learned potentials", "space_group": "C2/c", "cell": {"a": 8.896, "b": 6.442, "c": 7.517, "beta": 115.2}, "sites": [["Cd", "4e", 0, 0.457, 0.25], ["Cr", "4a", 0, 0, 0], ["F", "4e", 0, 0.073, 0.25], ["F", "8f", 0.0123, 0.2939, 0.9726], ["F", "8f", 0.2328, 0.0201, 0.6205]]}}, "values": {"formation_energy_eV_per_atom": -2.789, "energy_above_hull_meV_per_atom": 26, "band_gap_eV": 3.35, "gap_is_direct": false, "least_direct_gap_eV": 3.41, "density_g_per_cm3": 4.45, "volume_Å3_per_atom": 13.84, "magnetic_order": "antiferromagnetic", "kind_of_order_is_decided_in_this_method": true, "net_moment_μB_per_formula_unit": 0.0, "dimensions_of_bonding": 3, "is_polar": false, "nearest_neighbours_Å": {"Cr–F": 1.88, "Cd–F": 2.15}, "neighbours": {"Cd": "7 F at 2.15 to 2.46 Å [distorted CdF₇ pentagonal bipyramid]", "Cr": "6 F (2 at 1.88, 2 at 1.91 and 2 at 1.93 Å) [CrF₆ octahedron, angles 83 to 97°]", "F1": "2 Cr at 1.93 Å (151° apart) and 1 Cd at 2.46 Å", "F2": "1 Cr at 1.91 Å and 2 Cd at 2.28 and 2.38 Å", "F3": "1 Cr at 1.88 Å and 1 Cd at 2.15 Å (Cr–F–Cd 175°)"}, "shortest_distances_of_other_pairs_Å": {"Cd–Cr": 3.49, "Cr–Cr": 3.75, "Cd–Cd": 3.79}, "lowest_mixture_of_other_formulas": [{"formula": "CrF3", "space_group": "R-3c", "share_of_atoms": 0.571, "formation_energy_eV_per_atom": -3.044, "structure_is_from": "the Materials Project"}, {"formula": "CdF2", "space_group": "Fm-3m", "share_of_atoms": 0.429, "formation_energy_eV_per_atom": -2.509, "structure_is_from": "the Materials Project"}], "energy_above_that_mixture_meV_per_atom": 26}, "notes_on_the_results": {"notes": ["Through its 7 F, Cd shares edges with 2 Cd and 2 Cr, and corners with 4 Cr. Through its 6 F, Cr shares edges with 2 Cd, and corners with 4 Cd and 2 Cr (Cr–F–Cr 151°).", "The relaxed crystal is itself among the listed phases, one built by analogy.", "In rougher runs, whose k-points may differ, another magnetic order lies only 2.8 meV per Cr above the one that is given, and has a gap in r²SCAN+U that is about 0.4 eV narrower.", "Occupations of the d shells' natural orbitals, out of 1 for each spin, with U = 1 eV on Cr: Cr, majority 0.97 × 3, 0.25, 0.22 and minority 0.20, 0.18, 0.10, 0.09, 0.07.", "The band gap is indirect, from the zone-boundary point k = (1, 0, −0.5) to Γ. The least direct gap lies at Γ. Here k is in the reciprocal axes of the conventional cell."]}, "run_times": {"relaxation_and_ground_state": ["The learned potential PET-OMat, first guess at the structure, which DFT may not use (14 atoms): 11 s on 4 vCPUs (AMD EPYC).", "r²SCAN+U single point, 8 runs: from 10 s (14 atoms, 36 k-points, light settings) to 35 s (28 atoms, 18 k-points, spin-polarised, light settings) on 4 vCPUs (Intel Xeon), summing to 2.5 min.", "r²SCAN+U single point, 6 runs (spin-polarised): from 4 s (28 atoms, 24 k-points, light settings) to 22 s (14 atoms, 245 k-points) on 16 vCPUs, summing to 62 s.", "r²SCAN+U relaxation (14 atoms, 48 k-points, spin-polarised, 7 steps): 7 s on 16 vCPUs (AMD EPYC).", "r²SCAN+U single point with band energies, 2 runs (14 atoms, 245 k-points, spin-polarised): 11 s (bands at 41 k-points) and 55 s (bands at 188 k-points) on 16 vCPUs.", "Together these used 47 vCPU-minutes."]}}